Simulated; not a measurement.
{"formula": "Ca3Ga3Ge3O14", "space_group": "P321", "property": "plasma frequency and Fermi velocity", "method": {"name": "r²SCAN", "program": "The DFT code and BoltzTraP2 26.3.1", "known_error": "In our tests on 28 metals, its plasma frequencies missed the measured ones by 13% in the median and were mostly too high, most of all in the magnets Fe and FeSn, at 1.7 and 2.6 times the measured."}, "notes": ["BoltzTraP2 interpolated the bands from 255 irreducible k-points. The sums over the Fermi surface are at 300 K, without spin–orbit coupling. The plasma frequency is Drude's, unscreened. All electrons are taken to have one mean free path λ, which isn't calculated. Correlations that make electrons heavier are left out.", "These are the figures of the magnetic order that is given, and can change much with that order.", "The remaining notes are on the crystal's structure and ground state.", "Without a U, r²SCAN can turn an insulating oxide or halide with moments into a metal.", "r²SCAN can give a metal moments that are too large, or that the real one lacks, and can choose the wrong order."], "caution": "The crystal's structure or ground state is in some doubt; see the notes after the results.", "values": {"plasma_frequency_eV": 0.66, "rms_fermi_velocity_1e5_m_per_s": 0.78, "resistivity_times_mean_free_path_1e-16_ohm_m2": 96.2, "lowest_plasma_frequency_eV": 0.34, "highest_plasma_frequency_eV": 1.03, "resistivity_times_mean_free_path_along_best_axis_1e-16_ohm_m2": 41.0, "resistivity_times_mean_free_path_along_worst_axis_1e-16_ohm_m2": 293, "spin_polarisation_of_current_percent": -100}, "structure": {"cell": {"a": 8.138, "c": 4.973}, "sites": [["Ca", "3e", 0.4197, 0, 0], ["Ga", "3f", 0.7572, 0, 0.5], ["Ge", "1a", 0, 0, 0], ["Ge", "2d", "1/3", "2/3", 0.4568], ["O", "2d", "1/3", "2/3", 0.802], ["O", "6g", 0.0782, 0.2138, 0.7708], ["O", "6g", 0.1476, 0.6839, 0.3026]], "relaxed_in": "r²SCAN", "starting_structure": "a calculated one from the Materials Project"}, "ground_state": {"method": "r²SCAN", "program": "dft", "energy_above_hull_meV_per_atom": 97, "magnetic_order": "ferromagnetic"}, "notes_on_the_results": {"notes": ["The plasma frequency is 0.34 eV in the ab plane and 1.03 along c, with a root mean square of 0.66.", "The resistivity times λ is 293 × 10⁻¹⁶ Ω m² in the ab plane and 41.0 along c, with a harmonic mean of 96.2.", "The mean plasma frequency is 0.00 eV for the majority spin and 0.66 eV for the minority spin, which add in squares. In these sums the two spins have 0.00 and 0.34 states per eV and atom. With one relaxation time, the current's spin polarisation is 100%, in favour of the minority spin.", "The remaining notes are on the crystal's structure and ground state.", "The ground state's Fermi level lies about 0.2 eV below a gap of about 3.9 eV, with 1 hole between them for every 23 atoms. A functional without exact exchange, or a high symmetry, can spread out a carrier that the real crystal traps."]}, "run_times": {"this_property": ["r²SCAN single point with band energies, 5 runs (23 atoms, 288 k-points, spin-polarised): from 37 s (bands at 44 k-points) to 2.8 min (bands at 320 k-points) on 16 vCPUs (AMD EPYC), summing to 8.3 min.", "BoltzTraP2, band interpolation and Boltzmann transport, 3 runs (23 atoms, 12 bands): from 5 s (44 irreducible k-points) to 6 s (255 irreducible k-points) on 4 vCPUs (AMD EPYC), summing to 16 s.", "Together these used 2.2 vCPU-hours."]}}